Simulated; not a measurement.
{"formula": "Fe4Al13", "space_group": "C2/m", "property": "orbital make-up of the electronic states", "method": {"name": "r²SCAN, with Löwdin's projections of the states", "program": "our DFT code", "known_error": "In our tests on 61 crystals, our DFT code and VASP agreed within 0.05 eV on a centre and 1 point on a share nine times in ten, but another choice of orbitals often changes a share by 10 to 60% of itself, and typically moves a centre by 0.1 eV, or by 0.3 for an early metal's d and 0.7 for a metal's p."}, "notes": ["Our DFT code projects the states on free atoms' orbitals, made orthogonal by Löwdin's method, and our own script averages over energy, so counts and shares are approximate.", "A shell's centre is the mean energy of the middle 80% of its filled states, over all its element's atoms, and its marks are the means around their 10% and 90% points. Its count includes its share of the bonds, so a formally empty shell has one too.", "Energies are from the Fermi level, and states are counted down to −12 eV, or −17 for Al 3p. A shell may have gaps between its marks, so its centre is a mean and needn't be a level. Weight in a distant band can pull a mark far out, and the centre too.", "Densities of states are of both spins, and are converged to about 5%, except beside narrow peaks and in dips. Those at the Fermi level are averaged over about 0.1 eV, so beside a steep edge they take in its tail.", "The rest of the states lies in shells that aren't named, such as most elements' outer s, or in no orbital, as between the atoms. Most metals' empty p shells aren't projected on, so their neighbours' counts and shares take in part of that weight.", "The remaining notes are on the crystal's structure and ground state.", "A crystal with this formula and space group has been made, but this one began from another, predicted structure, and needn't have the same arrangement of atoms.", "r²SCAN puts the magnetic metals Cr, Fe and Co too low in energy beside many of their compounds, so one that has been made can seem unstable, most of all where that element is among its competing phases.", "r²SCAN can give a metal moments that are too large, or that the real one lacks, and can choose the wrong order."], "caution": "The crystal's structure or ground state is in some doubt; see the notes after the results.", "values": {"filled_shells": {"Fe 3d": {"electrons_per_atom": 7.2, "centre_eV": -1.68, "lower_mark_eV": -3.6, "upper_mark_eV": -0.6}, "Al 3p": {"electrons_per_atom": 2.2, "centre_eV": -4.12, "lower_mark_eV": -8.4, "upper_mark_eV": -1.0}}, "states_at_the_fermi_level_per_eV_per_atom": 0.27, "mean_states_per_eV_per_atom_in_ranges_from_the_fermi_level": {"−1.5 to 0 eV": 0.77, "−0.3 to 0 eV": 0.29, "0 to 0.3 eV": 0.26, "0 to 1.5 eV": 0.27}, "shares_at_the_fermi_level_percent": {"Fe 3d": 56, "Al 3p": 34, "the rest": 10}, "states_at_the_fermi_level_per_eV_per_atom_of_its_element": {"Fe 3d": 0.65, "Al 3p": 0.12}}, "structure": {"cell": {"a": 17.154, "b": 4.064, "c": 7.688, "beta": 116.82}, "sites": [["Fe", "4i", 0.204, 0, 0.7102], ["Fe", "4i", 0.491, 0, 0.1937], ["Al", "2a", 0, 0, 0], ["Al", "4i", 0.0878, 0, 0.7972], ["Al", "4i", 0.0926, 0, 0.3707], ["Al", "4i", 0.2494, 0, 0.3863], ["Al", "4i", 0.2941, 0, 0.0836], ["Al", "4i", 0.3692, 0, 0.8429], ["Al", "4i", 0.4155, 0, 0.4328]], "relaxed_in": "r²SCAN", "starting_structure": "a guess, made by putting other elements into another crystal's structure, and relaxing or resizing it with learned potentials"}, "ground_state": {"method": "r²SCAN", "program": "our DFT code", "energy_above_hull_meV_per_atom": 27, "magnetic_order": "antiferromagnetic"}, "notes_on_the_results": {"notes": ["Within 1.5 eV of the Fermi level the density of states, per eV and atom and averaged over about 0.1 eV, is highest (1.21) at −1.05 eV. It stays above half of that from −2.38 to −0.53 eV, which reaches beyond those 1.5 eV. Within 1.5 eV of the Fermi level it is lowest (0.18) at +0.45 eV.", "The remaining notes are on the crystal's structure and ground state.", "The crystal lies 27 meV per atom above another structure of this formula, one from the Materials Project in space group C2/m too but with its atoms arranged differently."]}, "run_times": {"this_property": ["Our DFT code, r²SCAN single point with density of states (34 atoms, 150 k-points, 900-point k-mesh for the density of states, spin-polarised): 5.5 min on 16 vCPUs (AMD EPYC)."]}}